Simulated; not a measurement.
{"material": "amorphous Fe₄₁Co₂₈B₁₉P₁₂", "nominal_atomic_percent": {"B": 19.0, "Co": 28.0, "Fe": 41.0, "P": 12.0}, "how_its_cells_were_made": "The learned potential PET-OMat-S 1.0 cooled 4 melts of about 100 atoms (starting temperature 2400 to 2600 K) at 66 to 72 K/ps, with its pressure corrected to DFT's, to 45% of their starting temperature, and then to 300 K in a few ps. VASP, in r²SCAN at one k-point, with collinear spin from a ferromagnetic start, then relaxed each glass's atoms and volume at 0 K. So fast a quench leaves more disorder than a real glass has, and the composition may really crystallise or unmix.", "cell": "Number 3 of 4. One cell's values scatter about the glass's.", "atoms_in_the_cell": {"B": 19, "Co": 27, "Fe": 40, "P": 12}, "structure": {"method": "A learned potential's quench, relaxed in r²SCAN by VASP.", "cubic_cell_side_angstrom": 10.004, "positions_angstrom": {"B": [[1.51, 1.96, 6.77], [9.67, 2.29, 9.88], [6.47, 4.1, 9.24], [3.26, 3.64, 8.65], [4.35, 2.24, 1.39], [9.21, 3.42, 7.25], [0.03, 6.87, 5.83], [9.26, 3.31, 4.04], [4.3, 7.74, 7.59], [8.43, 0.65, 5.47], [8.88, 7.36, 3.8], [1.19, 0.64, 3.2], [2.31, 4.51, 9.93], [7.4, 6.98, 4.68], [4.55, 2.2, 6.13], [8.3, 6.02, 8.64], [1.99, 7.35, 9.27], [2.25, 0.13, 0.49], [1.48, 7.9, 5.81]], "Co": [[7.31, 2.48, 7.88], [2.9, 3.69, 6.53], [2.91, 9.05, 8.48], [9.74, 7.25, 1.8], [8.31, 2.63, 5.64], [5.67, 8.74, 8.62], [7.01, 3.45, 3.82], [0.4, 1.15, 5.01], [5.48, 7.42, 3.88], [0.61, 3.47, 5.64], [2.06, 9.36, 4.39], [8.69, 0.53, 9.43], [7.53, 8.99, 4.61], [9.57, 1.41, 7.22], [3.45, 7.83, 5.73], [7.38, 2.37, 0.21], [1.05, 2.61, 3.11], [0.79, 7.58, 7.64], [8.62, 1.41, 3.52], [1.84, 8.81, 1.98], [7.53, 9.8, 7.09], [7.13, 5.68, 0.34], [4.36, 4.84, 9.93], [0.76, 3.77, 0.9], [7.74, 5.75, 2.98], [7.39, 8.07, 2.28], [4.18, 0.41, 10.0]], "Fe": [[6.62, 9.9, 0.79], [3.32, 1.74, 7.8], [3.18, 4.05, 2.09], [1.75, 5.72, 5.82], [8.76, 3.22, 1.96], [7.51, 4.71, 7.26], [4.62, 8.87, 1.78], [3.96, 7.39, 9.79], [4.61, 10.0, 6.81], [3.6, 5.7, 4.07], [0.47, 4.99, 3.2], [0.72, 8.75, 9.9], [9.67, 8.92, 5.71], [0.55, 5.94, 9.56], [2.77, 5.75, 8.19], [2.79, 1.73, 4.99], [8.77, 4.06, 9.28], [9.89, 5.37, 7.31], [1.03, 7.23, 3.91], [5.86, 6.27, 8.22], [5.04, 4.05, 7.54], [6.23, 5.48, 5.42], [2.24, 6.38, 1.28], [6.22, 1.05, 5.13], [8.23, 7.94, 9.25], [5.96, 7.99, 6.19], [8.13, 7.17, 6.8], [1.2, 0.97, 8.87], [9.69, 9.26, 3.28], [2.59, 2.36, 0.3], [4.61, 2.5, 3.56], [1.79, 9.89, 6.64], [4.39, 9.67, 4.27], [4.91, 6.27, 1.72], [8.85, 5.24, 5.07], [0.47, 1.01, 1.32], [3.08, 0.96, 2.36], [1.1, 3.43, 8.35], [5.83, 3.73, 1.51], [5.06, 2.53, 9.44]], "P": [[2.39, 3.88, 4.31], [6.25, 9.8, 3.05], [4.23, 5.92, 6.35], [5.55, 4.97, 3.34], [9.13, 5.31, 1.22], [8.9, 9.3, 1.19], [6.24, 3.2, 5.87], [9.58, 9.3, 7.93], [6.85, 1.87, 2.25], [3.28, 7.74, 3.24], [6.38, 0.75, 8.79], [6.18, 7.63, 0.41]]}}, "density": {"method": "The volume that VASP's r²SCAN gave after the learned potential's quench.", "known_error": "Against 31 measured amorphous metals it was 3% high on average, and its root-mean-square error in a change was 9%.", "g_per_cm3": 7.3}}